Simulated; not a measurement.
{"formula": "Ti4Ni2O", "space_group": "Fd-3m", "property": "plasma frequency and Fermi velocity", "method": {"name": "r²SCAN", "program": "The DFT code and BoltzTraP2 26.3.1", "known_error": "In our tests on 28 metals, its plasma frequencies missed the measured ones by 13% in the median and were mostly too high, most of all in the magnets Fe and FeSn, at 1.7 and 2.6 times the measured."}, "notes": ["BoltzTraP2 interpolated the bands from 364 irreducible k-points. The sums over the Fermi surface are at 300 K, without spin–orbit coupling. The plasma frequency is Drude's, unscreened. All electrons are taken to have one mean free path λ, which isn't calculated. Correlations that make electrons heavier are left out.", "These are the figures of the magnetic order that is given, and can change much with that order.", "The remaining notes are on the crystal's structure and ground state.", "r²SCAN can give a metal moments that are too large, or that the real one lacks, and can choose the wrong order."], "values": {"plasma_frequency_eV": 1.77, "rms_fermi_velocity_1e5_m_per_s": 1.51, "resistivity_times_mean_free_path_1e-16_ohm_m2": 28.0, "spin_polarisation_of_current_percent": 24}, "structure": {"origin_choice": 2, "cell": {"a": 11.284}, "sites": [["Ti", "16c", 0, 0, 0], ["Ti", "48f", 0.4416, 0.125, 0.125], ["Ni", "32e", 0.207, 0.207, 0.207], ["O", "16d", 0.5, 0.5, 0.5]], "relaxed_in": "r²SCAN", "starting_structure": "a measured one from the Crystallography Open Database"}, "ground_state": {"method": "r²SCAN", "program": "dft", "energy_above_hull_meV_per_atom": 0, "magnetic_order": "ferromagnetic"}, "notes_on_the_results": {"notes": ["The mean plasma frequency is 1.39 eV for the majority spin and 1.09 eV for the minority spin, which add in squares. In these sums the two spins have 0.48 and 0.19 states per eV and atom, with root-mean-square velocities of 1.40 and 1.76 × 10⁵ m/s. With one relaxation time, the current's spin polarisation is 24%, in favour of the majority spin."]}, "run_times": {"this_property": ["r²SCAN single point with band energies, 14 runs (28 atoms, 8×8×8 k-mesh, spin-polarised): from 37 s (bands at 16 k-points) to 3.5 min (bands at 160 k-points) on 16 vCPUs, summing to 27 min.", "BoltzTraP2, band interpolation and Boltzmann transport, 5 runs (28 atoms, 31 bands): from 7 s (16 irreducible k-points) to 15 s (364 irreducible k-points) on 4 vCPUs (Intel Xeon), summing to 48 s.", "Together these used 7.3 vCPU-hours."]}}